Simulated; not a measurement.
{"formula": "RhAl2", "space_group": "I4/mmm", "property": "optical response and colour of a metal", "method": {"name": "r²SCAN", "program": "dft", "known_error": "In our tests on 21 metals, its reflectance near 633 nm missed the measured one by 4 percentage points in the median, but by 19 to 28 in copper, TiN and AuAl₂, and in an earlier test by 38 in VN."}, "notes": ["The spectrum is that of independent particles, without local fields or spin–orbit coupling. The free electrons' damping isn't calculated, but taken as 0.1 eV. The transitions between bands are smeared by 0.1 eV, and their lifetimes, which would smooth peaks and dips, are left out.", "A reflectance is a flat surface's at normal incidence, and the colour is that of its mirror reflection in daylight. They and ε are means over polarisations. The film is free-standing and has that mean ε, and the sunlight is AM1.5G. The sphere is far smaller than the wavelength, and a value for a range is a mean over photon energy. The dip is the lowest clear local minimum from 390 to 750 nm, and its place is only rough.", "The lowest plasmon is taken as the first energy at which ε₁ rises through zero with an ε₂ under 2, or under 5 if that zero is sharp. The strongest peak of energy loss can lie far higher."], "caution": "The crystal's structure or ground state is in some doubt; see the notes after the results.", "structure": {"cell": {"a": 3.174, "c": 8.311}, "sites": [["Rh", "2a", 0, 0, 0], ["Al", "4e", 0, 0, 0.3404]], "relaxed_in": "r²SCAN", "starting_structure": "a calculated one from the Alexandria database"}, "values": {"unscreened_plasma_energy_of_free_electrons_eV": 4.65, "least_unscreened_plasma_energy_over_polarisations_eV": 4.16, "polarisation_of_plasmon_and_onset": "across c", "lowest_plasmon_eV": 1.05, "interband_onset_eV": 0.98, "width_of_clear_window_above_plasmon_eV": 0.0, "reflectance_percent": {"450 nm": 43, "550 nm": 42, "633 nm": 44, "650 nm": 43}, "permittivity_at_633_nm": {"ε1": 13, "ε2": 13}, "dip_in_reflectance": {"wavelength_nm": 510, "reflectance_percent": 39}, "interband_ε2": {"0.5 eV": 0.0, "0.75 eV": 0.07, "1 eV": 0.82, "1.25 eV": 2.2, "1.5 eV": 8.4, "2 eV": 13, "3 eV": 18, "5 eV": 11}, "colour_CIELAB": {"L*": 71, "a*": 4, "b*": -1, "C*": 4}, "sunlight_absorbed_by_an_opaque_piece_percent": 55, "daylight_through_a_10_nm_film_percent": 30, "width_of_hyperbolic_range_eV": 0.0, "absorption_of_a_small_sphere_in_water_um2_per_um3": {"400 to 700 nm": 8.4, "700 to 1350 nm": 6.2}, "mean_interband_ε2_from_800_to_2500_nm": 2.1}, "ground_state": {"method": "r²SCAN", "program": "dft", "energy_above_hull_meV_per_atom": 43, "magnetic_order": "none"}, "notes_on_the_results": {"notes": ["The free electrons' plasma energy is 4.65 eV (4.9 across c and 4.2 along c). The plasmon is given for light polarised across c, where the crystal conducts best. With the transitions between bands, the lowest plasmon lies at 1.05 eV, where that polarisation's ε₁ rises through zero and ε₂, with the free electrons' part, is 3.4. With such a loss a zero counts only if its width is under a fifth of its energy, and this one's width is 0.14 eV, which depends on the assumed damping. By axis, the lowest plasmons are: 1.05 eV across c and 0.95 eV along c.", "Up to 8 eV, the mean ε₂ of the transitions between bands has local peaks of 15 at 2.1 eV, 20 at 3.2 eV and 14 at 5.4 eV. For light polarised across c, the ε₂ of the transitions between bands first reaches 1 at 0.98 eV. It is over 1 at the plasmon, so no clear window, in which it would stay under 1, opens there.", "Between 0.5 and 5 eV, a small sphere of it in water absorbs with its most prominent peak at 0.98 eV, where its cross-section for each volume is 22 μm² per μm³ and ε is −3.8 + 3.5i for the polarisation that absorbs most. By 5 eV that cross-section has risen further, to 45. The sphere's plasmon needs ε₁ near −3.5 and a small ε₂.", "From 4.28 eV to 4.77 eV, ε₁ is negative for one polarisation and positive for another, and that is the widest of several such stretches. But to count as hyperbolic it has to be larger in size than ε₂ in both, and no such range is 0.05 eV wide. Within that stretch it comes nearest at 4.62 eV, where ε is 2.3 + 15i across c and −2.3 + 15i along c.", "The remaining notes are on the crystal's structure and ground state.", "Another structure of this formula, one from Alexandria in space group Fd-3m, lies 10 meV per atom below the crystal."]}, "run_times": {"this_property": ["r²SCAN single point with independent-particle optics (3 atoms, 1,600 k-points, 800-point k-mesh for the optics, 31 bands, k·p interpolation between the k-points): 26 s on 4 vCPUs (Intel Xeon)."]}}